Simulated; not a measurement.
{"formula": "Hf2Ti4TaNb2", "space_group": "P-1", "property": "orbital make-up of the electronic states", "method": {"name": "r²SCAN, with Löwdin's projections of the states", "program": "our DFT code", "known_error": "In our tests on 61 crystals, our DFT code and VASP agreed within 0.05 eV on a centre and 1 point on a share nine times in ten, but another choice of orbitals often changes a share by 10 to 60% of itself, and typically moves a centre by 0.1 eV, or by 0.3 for an early metal's d and 0.7 for a metal's p."}, "notes": ["Our DFT code projects the states on free atoms' orbitals, made orthogonal by Löwdin's method, and our own script averages over energy, so counts and shares are approximate.", "A shell's centre is the mean energy of the middle 80% of its filled states, over all its element's atoms, and its marks are the means around their 10% and 90% points. Its count includes its share of the bonds, so a formally empty shell has one too.", "Energies are from the Fermi level, and states are counted down to −17 eV. A shell may have gaps between its marks, so its centre is a mean and needn't be a level. Weight in a distant band can pull a mark far out, and the centre too.", "Densities of states are of both spins, and are converged to about 5%, except beside narrow peaks and in dips. Those at the Fermi level are averaged over about 0.1 eV, so beside a steep edge they take in its tail.", "The rest of the states lies in shells that aren't named, such as most elements' outer s, or in no orbital, as between the atoms. Most metals' empty p shells aren't projected on, so their neighbours' counts and shares take in part of that weight.", "These states are calculated without spin–orbit coupling, which would split Hf 5d and Ta 5d."], "values": {"filled_shells": {"Hf 5d": {"electrons_per_atom": 3.1, "centre_eV": -1.61, "lower_mark_eV": -3.3, "upper_mark_eV": -0.3}, "Ti 3d": {"electrons_per_atom": 2.9, "centre_eV": -1.49, "lower_mark_eV": -2.9, "upper_mark_eV": -0.3}, "Ta 5d": {"electrons_per_atom": 4.0, "centre_eV": -1.71, "lower_mark_eV": -3.2, "upper_mark_eV": -0.4}, "Nb 4d": {"electrons_per_atom": 4.5, "centre_eV": -1.77, "lower_mark_eV": -3.1, "upper_mark_eV": -0.5}}, "states_at_the_fermi_level_per_eV_per_atom": 1.02, "mean_states_per_eV_per_atom_in_ranges_from_the_fermi_level": {"−1.5 to 0 eV": 1.19, "−0.3 to 0 eV": 1.01, "0 to 0.3 eV": 0.99, "0 to 1.5 eV": 1.17}, "shares_at_the_fermi_level_percent": {"Ti 3d": 44, "Hf 5d": 19, "Nb 4d": 16, "Ta 5d": 9, "the rest": 13}, "states_at_the_fermi_level_per_eV_per_atom_of_its_element": {"Hf 5d": 0.87, "Ti 3d": 1.02, "Ta 5d": 0.79, "Nb 4d": 0.72}}, "structure": {"cell": {"a": 5.141, "b": 5.292, "c": 7.276, "alpha": 81.16, "beta": 74.45, "gamma": 62.45}, "sites": [["Hf", "2i", 0.2994, 0.3543, 0.0559], ["Ti", "2i", 0.2545, 0.9078, 0.3185], ["Ti", "2i", 0.3419, 0.6777, 0.6746], ["Ta", "1a", 0, 0, 0], ["Nb", "2i", 0.1798, 0.2673, 0.6122]], "relaxed_in": "r²SCAN", "starting_structure": "a calculated one from the Alexandria database"}, "ground_state": {"method": "r²SCAN", "program": "our DFT code", "energy_above_hull_meV_per_atom": 86, "magnetic_order": "none"}, "notes_on_the_results": {"notes": ["Within 1.5 eV of the Fermi level the density of states, per eV and atom and averaged over about 0.1 eV, is highest (1.49) at the upper end of that range. Within 1.5 eV of the Fermi level it is lowest (0.92) at +0.35 eV."]}, "run_times": {"this_property": ["Our DFT code, r²SCAN single point with density of states (9 atoms, 320 k-points, 2,100-point k-mesh for the density of states): 78 s on 16 vCPUs (AMD EPYC)."]}}